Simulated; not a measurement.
{"formula": "NbNi4Pt", "space_group": "F-43m", "property": "electric field gradients and quadrupole couplings", "method": {"name": "r²SCAN", "program": "our DFT code", "known_error": "In our tests on 74 crystals, none a known magnet or with a U, 83 quadrupole couplings lay typically 10% from the measured ones, but small ones can be far off, and in four salts with nearly degenerate d orbitals Fe's Mössbauer splittings were mostly 1.6 to 3 times too large."}, "notes": ["The gradients are for atoms at rest. Vzz is the tensor's principal value of largest size. A coupling is the size of eQVzz/h, for the isotope's tabulated quadrupole moment Q (Stone, IAEA, INDC(NDS)-0833, 2021).", "Spin–orbit coupling is left out, which can move the gradients at and beside Pt. In our tests it moved some heavy elements' by next to nothing, and Bi's in Bi₂Se₃ by over half.", "The gradient at Ni is less sure than the known error says. In our repeats of gradients over 0.3 × 10²¹ V/m² that passed our other checks, our DFT code's and VASP's sizes differed by over a quarter at 17 of 48 sites of Ni and 12 of 44 of Ir, against 4% of all others.", "The gradients are those of the magnetic state, whose order, uneven filling of the orbitals or slight distortion can give a site a gradient or an asymmetry that the structure's symmetry forbids. Where it makes a site's atoms differ, the largest is given. An NQR line leaves out the hyperfine field of that order, which would split it."], "caution": "The crystal's structure or ground state is in some doubt; see the notes after the results.", "values": {"sites": {"Nb": {"Vzz_1e21_V_per_m2": 0.0}, "Ni": {"Vzz_1e21_V_per_m2": -0.54, "asymmetry": 0.0, "Vzz_axis": "along ⟨111⟩", "isotope": "61Ni", "quadrupole_coupling_size_MHz": 2.11, "highest_NQR_line_MHz": 1.06}, "Pt": {"Vzz_1e21_V_per_m2": 0.0}}}, "structure": {"cell": {"a": 6.633}, "sites": [["Nb", "4a", 0, 0, 0], ["Ni", "16e", 0.6248, 0.6248, 0.6248], ["Pt", "4c", 0.25, 0.25, 0.25]], "relaxed_in": "r²SCAN", "starting_structure": "a calculated one from the Alexandria database"}, "ground_state": {"method": "r²SCAN", "program": "our DFT code", "energy_above_hull_meV_per_atom": 0, "magnetic_order": "ferromagnetic"}, "notes_on_the_results": {"notes": ["Among the atoms of Ni, Vzz lies along 4 different directions.", "By Löwdin's projections, Ni's d orbitals hold 8.82 electrons, and dxy + dx²−y² − (dxz + dyz)/2 − dz² is +0.07, with z along the axis of Vzz. These counts move charge from anions to cations, so they compare only between sites with like neighbours, and to about 0.03 electron. A positive imbalance makes Vzz more positive, but uneven p orbitals, which aren't counted, often outweigh it.", "The remaining notes are on the crystal's structure and ground state.", "DFT often gives a metal weak moments that the real one lacks, so this one's may not be real."]}, "run_times": {"this_property": ["Our DFT code, r²SCAN single point with electric field gradients (6 atoms, 5,488 k-points, spin-polarised): 32 s on 16 vCPUs (AMD EPYC).", "Our DFT code, r²SCAN single point with electric field gradients (6 atoms, 14×14×14 k-mesh, spin-polarised): 62 s on 4 vCPUs (AMD EPYC).", "Our DFT code, r²SCAN single point (6 atoms, 12×12×12 k-mesh, spin-polarised): 41 s on 4 vCPUs (AMD EPYC).", "Together these used 15 vCPU-minutes."]}}